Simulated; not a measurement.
{"formula": "Na4AgF5", "space_group": "Immm", "property": "point defect", "of": {"defect": "Cd on Ag's site"}, "method": {"name": "r²SCAN supercell at one k-point, searched from several starting structures in PBEsol, corrected for its size, and set against HSE06's band edges", "program": "VASP 6.6.1, with our DFT code for the band edges and the permittivity, and pydefect 0.10.1 for the correction"}, "notes": ["Charges from +1 to −1 were calculated, in a supercell of 60 atoms whose images lie 9.8 Å apart. There, at one mean-value k-point, away from Γ, VASP relaxed eleven defect structures with PBEsol, and then, with r²SCAN, the best at each charge that the defect held. A relaxation stops, often at its first step in the second functional, once it is predicted to gain under 4 meV more in the first or 8 meV in the second, and that gain is counted. One that runs out of steps may have up to 50 meV left. The size correction (after Kumagai and Oba) uses a static permittivity of 5.4 to 6.7 by axis.", "The remaining notes are on the crystal's structure and ground state.", "r²SCAN puts Cu's and Ag's filled d levels too high, so such a compound's gap is typically 1 to 2 eV too narrow, and can close."], "caution": "Some of these results are doubtful; see the notes after them.", "values": {"host_band_gap_eV": 3.68, "stable_charges": [1, 0], "further_charges_may_be_stable": true, "transition_levels": [{"charges": "+1/0", "above_valence_band_eV": null, "below_conduction_band_eV": null}], "formation_energy_with_fermi_level_at_valence_band_top_eV": {"+1": -0.06, "0": null, "-1": 6.21}, "formation_energy_with_fermi_level_in_mid_gap_eV": 1.78, "growth_for_these_energies": {"favours_the_defect": "most", "chemical_potentials_from_elements_at_0_K_eV": {"Cd": -3.62, "Ag": -0.39}, "in_equilibrium_with": ["the phases into which the crystal would decompose, in its place", "solid NaF from the Materials Project", "solid NaAgF₂ (structure by analogy)", "solid CdF₂ from the Materials Project", "solid NaAg₄F₄ from our own calculations"]}, "unpaired_electrons": {"+1": 0, "0": 1}}, "structure": {"cell": {"a": 3.266, "b": 4.675, "c": 16.746}, "sites": [["Na", "4i", 0, 0, 0.2043], ["Na", "4i", 0, 0, 0.3977], ["Ag", "2a", 0, 0, 0], ["F", "2d", 0.5, 0, 0.5], ["F", "4j", 0.5, 0, 0.1116], ["F", "4j", 0.5, 0, 0.3012]], "relaxed_in": "r²SCAN", "starting_structure": "a calculated one, made by putting other elements into a structure from the Materials Project or the Crystallography Open Database and relaxing it with the learned potential PET-OMat"}, "ground_state": {"method": "r²SCAN", "program": "our DFT code", "energy_above_hull_meV_per_atom": 15, "magnetic_order": "none"}, "notes_on_the_results": {"notes": ["Aligned by the mean electrostatic potential, HSE06's valence-band top lies 1.03 eV below r²SCAN's, and its conduction-band bottom 0.46 eV above r²SCAN's, whose gap is 2.19 eV with the supercell's settings. Unless it is said below, a deep level stays put while those edges move, so its depth changes by that edge's shift.", "It isn't known whether the defect can turn negative.", "At a charge of +1, it has 6 F at 2.21 to 2.30 Å, where Ag had 6 F at 2.34 to 2.48 Å. At a charge of 0 the defect has the localised electron. 42% of its orbital is on one Cd. The Cd's 6 bonds to F, of 2.21 to 2.30 Å, lengthen by between 0.14 and 0.22 Å.", "At a charge of −1 it or the atoms near it can rearrange, but the best such structure that was found misses being stable by 0.16 eV where it comes nearest: it has 6 F at 2.51 to 2.68 Å and 2 Ag at 2.94 Å, where Ag had 6 F at 2.34 to 2.48 Å.", "These energies put the crystal 15 meV per atom above its competing phases of other formulas, which is within the functional's error, so it is taken as level with them, which narrows the chemical potentials' range or fixes them.", "The following capture's numbers are only for information, and aren't settled, since the energy of one of its two charges isn't. At a charge of 0 the defect can capture a hole from the valence-band top, which frees 2.43 eV. The atoms then move, by 3.6 amu^½ Å in mass-weighted distance, and give 1.51 eV to phonons, so the emission peaks at 0.92 eV. Of that relaxation, 0.63 eV is the correction for the cell's size, mostly for the ions' polarisation beyond it. The motion and its forces are only those within the cell. By the forces that set off that motion, the phonons' mean energy is 37 meV, and so the Huang–Rhys factor is 40. That makes the band 0.56 eV wide at half its height in the cold, and 0.71 eV at 300 K. The two states' parabolas cross 0.14 eV up, which is the classical barrier to capture without light. Any error in HSE06's gap passes into these energies.", "At a charge of 0 the electron is loosely trapped. In our tests such ones came out up to 1.1 eV deeper than in HSE06, so that charge's energy and levels aren't settled.", "These numbers aren't settled, and are only for information. With the Fermi level at the valence-band top, the formation energy came out at 2.37 eV at a charge of 0. A localised carrier's energy is from an orbital of the distorted cell without it, and moves with its band edge from r²SCAN to HSE06. Counted from the valence-band top, the runs put the level (+1/0) at 2.43 eV.", "F₂ is taken as no richer than at 1000 K and 1 bar, and all else is at 0 K. With the Fermi level less than 0.06 eV above the valence-band top its energy is below zero, so it would form until it had pushed the Fermi level back.", "Only the nearest neighbours are listed, so longer bonds may be left out. HSE06 often makes so wide a gap too narrow, by a few tenths of an eV or, in the widest, by over 2 eV, so levels may lie further from one edge or both than is given, and one just inside the true gap may be missed. The edges' error also passes into the formation energies of charged states, and of those with a shallow or localised carrier."], "on_the_method": {"known_error": "Twenty donors' levels were 0.15 eV from measured ones on average, but the seven deeper than 0.1 eV were 0.4 off and the worst 1.4; formation energies were 0.5 eV off for Schottky and Frenkel pairs, nearly all in halides, and a like calculation of neutral oxygen vacancies was 0.8 eV off."}}, "run_times": {"this_property": ["Our DFT code, r²SCAN single point (10 atoms, 80 k-points): 6 s on 4 vCPUs (Intel Xeon).", "Our DFT code, HSE06 single point with band energies (10 atoms, 100 k-points, bands at 1 k-point): 17 s on 16 vCPUs (AMD EPYC).", "Our DFT code, r²SCAN single point with band energies (10 atoms, 200 k-points, bands at 4 k-points): 12 s on 4 vCPUs (Intel Xeon).", "Our DFT code, r²SCAN DFPT Γ-point phonons, permittivity and Born charges with their ground state (10 atoms, 80 k-points, further k-points of its own for the field's response): 33 s on 16 vCPUs (Intel Xeon).", "pydefect, finite-size charge corrections, 16 runs: 2 to 3 s each on 4 vCPUs (AMD EPYC), summing to 36 s.", "Its runs, timed or not, include those on the perfect crystal, and any on an element, but not those behind its hull of competing phases."]}}